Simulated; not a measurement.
{"formula": "K3HoV2O8", "space_group": "P-3m1", "property": "surface energy and band edges", "of": {"face": "(0 0 0 1)", "termination": "half a plane of K, with O at 0.16 Å beneath it as cut"}, "method": {"name": "r²SCAN on a slab, with HSE06 for the band edges that are marked so", "program": "our DFT code", "known_error": "In our tests on ten faces, ionisation energies were on average 0.4 eV off in HSE06 and 0.8 in r²SCAN, and up to 1.1 and 1.7 too low (MgO), and seven faces' affinities 0.3 and 0.4 eV off on average, and up to 0.9 and 1.2; the surface energy is untested."}, "notes": ["The cut leaves half of one plane on each side, and a face that ends in a whole plane can have very different values.", "The cut breaks 26.5 K–O (2.55 to 3.41 Å) bonds per nm², for the two new faces together.", "The band edges leave out the 4f levels of Ho, which may really lie in the gap and set the ionisation energy or the affinity.", "The slab is bare and stoichiometric. A learned potential (PET-OMat) chose its cut and starting positions, from which r²SCAN relaxed it, with its middle held. A reconstruction may have been missed.", "The remaining notes are on the crystal's structure and ground state.", "Ho is calculated as trivalent, with its 4f electrons held in the core, so their moment and levels are left out. Its PAW file is pslibrary's, regenerated with an added f projector that was set by agreement with VASP.", "The gap in r²SCAN is usually too narrow, but the 4f levels that are left out, above all Pr's and Tb's, can really lie inside a wide gap, and make the real one narrower still."], "caution": "Some of these results are doubtful; see the notes after them.", "values": {"surface_energy_J_per_m2": 0.4, "ionisation_energy_eV": 6.4, "electron_affinity_eV": 2.6, "ionisation_energy_hse06_eV": 7.14, "electron_affinity_hse06_eV": 2.16, "gap_at_face_eV": 3.8, "tensile_surface_stress_averaged_over_directions_N_per_m": 0.1, "outer_atoms_move_out_from_slab_middle_A": {"K": -0.23}}, "structure": {"cell": {"a": 5.902, "c": 7.51}, "sites": [["K", "1a", 0, 0, 0], ["K", "2d", "1/3", "2/3", 0.3182], ["Ho", "1b", 0, 0, 0.5], ["V", "2d", "1/3", "2/3", 0.7599], ["O", "2d", "1/3", "2/3", 0.9789], ["O", "6i", 0.1746, 0.8254, 0.6779]], "relaxed_in": "r²SCAN", "starting_structure": "a calculated one from the Open Quantum Materials Database", "slab": {"atoms": 84, "thickness_A": 22.5, "surface_cell": {"a": 5.9, "b": 10.22, "gamma": 90.0}}}, "ground_state": {"method": "r²SCAN", "program": "our DFT code", "energy_above_hull_meV_per_atom": 0, "magnetic_order_without_4f_moments": "none"}, "notes_on_the_results": {"notes": ["Relaxed in a learned potential, the crystal itself gains a little by distorting, which may have lowered this surface energy by up to 0.03 J/m²."]}, "run_times": {"this_property": ["The learned potential PET-OMat, first guess at the structure, which DFT may not use (14 atoms): 12 s on 4 vCPUs (AMD EPYC).", "The learned potential PET-OMat, screening and relaxations of candidate slabs, 3 runs (at most 128 atoms): from 2.5 min (1 face) to 13 min (12 faces) on 16 vCPUs (AMD EPYC), summing to 20 min.", "Our DFT code, r²SCAN relaxation in a fixed cell, 6 runs (cell with vacuum): from 28 s (56 atoms, 6 k-points, 6 steps) to 4.0 min (140 atoms, 4 k-points, 18 steps) on 16 vCPUs (AMD EPYC), summing to 8.0 min.", "Our DFT code, r²SCAN single point, 7 runs (cell with vacuum): from 15 s (56 atoms, 6 k-points) to 2.3 min (140 atoms, 6 k-points) on 16 vCPUs, summing to 5.3 min.", "Our DFT code, r²SCAN single point, 4 runs: from 10 s (14 atoms, 64 k-points) to 49 s (56 atoms, 3 k-points, cell with vacuum) on 4 vCPUs (AMD EPYC), summing to 1.8 min.", "Our DFT code, r²SCAN single point with band energies, 3 runs (cell with vacuum): from 73 s (84 atoms, 8 k-points, bands at 18 k-points) to 2.9 min (140 atoms, 6 k-points, bands at 14 k-points) on 16 vCPUs (AMD EPYC), summing to 5.5 min.", "Our DFT code, r²SCAN single point with band energies (14 atoms, 36 k-points, bands at 1 k-point): 7 s on 4 vCPUs (AMD EPYC).", "Our DFT code, HSE06 single point with band energies (14 atoms, 36 k-points, bands at 2 k-points): 49 s on 16 vCPUs (AMD EPYC).", "Our DFT code, HSE06 single point, 2 runs (56 atoms, cell with vacuum): 29 min (3 k-points) and 33 min (6 k-points) on 16 vCPUs (AMD EPYC).", "Together these used 27 vCPU-hours.", "These runs were for 3 cuts of its faces together."]}}